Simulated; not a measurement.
{"reaction": "Ti(NMe2)(OH)3 → Ti(NMe2)(OH)2 + OH", "what": "Loss of OH from (dimethylamido)trihydroxotitanium as a radical, in the gas", "ligands": {"NMe2": "dimethylamido", "OH": "hydroxo"}, "about": "Each species is calculated as one uncharged molecule in vacuum, in its lowest form found, whatever its form in a real solid, liquid or vapour. Molecules are chosen to fill series, and some have never been made.", "series": ["Loss of OH from M(NMe2)(OH)3 as a radical, in the gas", "Loss of X from Ti(NMe2)X3 as a radical, in the gas", "Loss of OH from Ti(OH)3Z as a radical, in the gas", "Loss of OH from Ti(OH)ₙ(NMe2)₄₋ₙ as a radical, in the gas"], "method": {"program": "The DFT code, in Gaussian basis sets, with all electrons and scalar relativity (X2C).", "structures": "Shapes, conformers and spins were searched with the learned potential OrbMol-v2. The lowest few of each spin were then relaxed in PBE0-D3(BJ), which also gave the harmonic vibrations. That used x2c-TZVPPall on C and H, and the energies' basis on other atoms.", "energies": "Single points on those structures, each with a search for lower electronic states, in x2c-TZVPPall (quadruple zeta from K on) with added diffuse functions, and with no counterpoise correction. Open shells are unrestricted, and so is a singlet where that lowers it. Each species has the spin that is lowest in ωB97M-V, which is the main method. ωB97M(2) is a double hybrid. Its second-order term can fail badly for a partly filled d shell, above all in the first row.", "CCSD(T)": "On restricted Hartree–Fock orbitals, in x2c-TZVPPall, plus MP2's change on going to x2c-QZVPPall with added diffuse functions. Hf to Hg instead have cc-pwCVTZ-PP and cc-pwCVQZ-PP, with core potentials. The valence is correlated, with any shells just under it, and the rest is frozen. It isn't extrapolated to a complete basis.", "thermal_terms": "An ideal gas at 1 bar, of rigid rotors with PBE0-D3(BJ)'s unscaled harmonic vibrations. The entropy of modes under about 100 cm⁻¹ is damped by Grimme's formula. Only one conformer counts, so entropies and free energies of floppy molecules are rough. All the methods share these terms, and the spin–orbit shift.", "charges_and_bond_orders": "Intrinsic charges and spin populations come from the DFT code's own form of intrinsic atomic orbitals, and bond orders are Wiberg–Mayer indices in similar orbitals.", "spin_orbit_coupling": "Only degenerate radicals' first-order lowering is counted, from their PBE0 orbitals, or for a free atom from the DFT code's built-in PBE atom."}, "check_against_measurements": "This reaction counts as unchecked, as the check had too few cases like it. On 30 measured transition metals' bond enthalpies (nearly all to F, Cl or methyl, and none of them to Zr or Hf), ωB97M-V is off by a mean of 18 kJ/mol (4.8%), and passes the marks that were set beforehand.", "check_of_the_search": "Of 139 random reactions that were searched again, with 2.5 times the effort and other random starts, 0 of 263 species and 2 of 32 saddles came out over 4 kJ/mol lower. The largest fall in a barrier was 41 kJ/mol (13%). The reaction enthalpies moved by a mean of 0.1 kJ/mol (0.04%). That leaves out 1 whose repeat hadn't ended.", "products_less_reactants": {"enthalpy_at_298_K_kJ_per_mol": {"ωB97M-V": 431.7, "PBE0-D3(BJ)": 432.6, "r²SCAN-D4": 456.1, "ωB97M(2)": 446.6, "CCSD(T)": 449.9}, "agreement": "The 5 values agree on its sign. They span 24 kJ/mol, or 6% of ωB97M-V's.", "its_parts_kJ_per_mol": {"ωB97M-V electronic energy": 441.4, "spin–orbit shift": -0.8, "PBE0-D3(BJ) zero-point energy": -13.6, "heating to 298 K": 4.7}, "PBE0-D3(BJ)_entropy_at_298_K_J_per_mol_K": 147, "ωB97M-V_Gibbs_energy_at_1_bar_kJ_per_mol": {"298 K": 388, "500 K": 358, "700 K": 329}, "D3(BJ)_dispersion's_part_of_PBE0's_value_kJ_per_mol": 5.9}, "the_broken_bond_in_PBE0-D3(BJ)": {"ligand": "OH", "distances_Å": {"Ti–O": 1.816}, "bond_order": 0.95, "relaxed_force_constant_N_per_m": 335, "ligand's_intrinsic_charge_e": -0.42, "ligand's_Bader_charge_e": -0.61, "electronic_energy_to_part_the_unrelaxed_fragments_kJ_per_mol": 487, "their_relaxation_afterwards_kJ_per_mol": {"the rest": -44, "the ligand": -1}}, "ceilings_on_the_rate": {"method": "A rough ceiling, as no path was searched: the equilibrium constant, times the rate at which the two products would rejoin if every collision of hard spheres 5 Å across did so, and at most kT/h. A barrier to rejoining, a change of spin or the need to line up makes the real rate lower, perhaps by powers of ten. It's the forward rate alone, in the high-pressure limit, so a small molecule at a reactor's pressure can be far slower, and a surface far faster. The rates aren't checked against measurements, and an error of 10 kJ/mol changes one 8-fold at 300 °C. The methods share their entropies, whose error can be tenfold too, and isn't in the spread.", "200 °C": {"log10_of_the_rate_per_s": {"ωB97M-V": -30.0, "PBE0-D3(BJ)": -30.1, "r²SCAN-D4": -32.7, "ωB97M(2)": -31.6, "CCSD(T)": -32.0}, "spread_across_methods_in_powers_of_ten": 2.7, "in_ωB97M-V": {"set_by": "the products' parting", "ΔH_kJ_per_mol": 431, "log10_of_the_prefactor_of_exp(−ΔH/RT)_per_s": 17.6}}, "300 °C": {"log10_of_the_rate_per_s": {"ωB97M-V": -21.7, "PBE0-D3(BJ)": -21.8, "r²SCAN-D4": -24.0, "ωB97M(2)": -23.1, "CCSD(T)": -23.4}, "spread_across_methods_in_powers_of_ten": 2.2, "in_ωB97M-V": {"set_by": "the products' parting", "ΔH_kJ_per_mol": 431, "log10_of_the_prefactor_of_exp(−ΔH/RT)_per_s": 17.5}}, "400 °C": {"log10_of_the_rate_per_s": {"ωB97M-V": -15.9, "PBE0-D3(BJ)": -16.0, "r²SCAN-D4": -17.8, "ωB97M(2)": -17.1, "CCSD(T)": -17.3}, "spread_across_methods_in_powers_of_ten": 1.9, "in_ωB97M-V": {"set_by": "the products' parting", "ΔH_kJ_per_mol": 430, "log10_of_the_prefactor_of_exp(−ΔH/RT)_per_s": 17.4}}}, "species": [{"species": "Ti(NMe2)(OH)3", "name": "(dimethylamido)trihydroxotitanium", "formula": "C2H9NO3Ti", "spin": "singlet", "starts_relaxed": {"by the learned potential": 32, "by DFT, until clearly higher": 3}, "in_PBE0-D3(BJ)": {"bonds_to_the_centre": [{"ligand": "NMe2", "count": 1, "distances_Å": {"Ti–N": 1.874}, "bond_order": 1.04, "relaxed_force_constant_N_per_m": 344, "ligand's_intrinsic_charge_e": -0.26}, {"ligand": "OH", "count": 3, "distances_Å": {"Ti–O": 1.816}, "bond_order": 0.95, "relaxed_force_constant_N_per_m": 335, "ligand's_intrinsic_charge_e": -0.42}], "angles_degrees": {"N–Ti–O": [107, 108, 110], "O–Ti–O": [109, 114]}, "centre's_charge_e": {"intrinsic": 1.51, "Bader": 2.29}, "dipole_moment_D": 1.4, "highest_filled_level_eV": -6.5, "orbital_gap_eV": 5.59, "zero_point_energy_kJ_per_mol": 316.4, "entropy_at_298_K_J_per_mol_K": 442, "strongest_harmonic_infrared_bands_[cm⁻¹,km/mol]": [[463, 251], [708, 195], [754, 207], [765, 223], [3951, 466]], "atoms_Å": "Ti 0.000 0.000 0.000; C -1.068 2.642 0.625; N -1.277 1.371 -0.022; C -2.546 1.277 -0.700; H -0.111 2.657 1.147; H -1.075 3.467 -0.101; H -1.857 2.845 1.362; H -3.377 1.453 -0.005; H -2.679 0.286 -1.135; H -2.626 2.019 -1.506; O 1.124 0.186 -1.414; H 1.085 0.798 -2.146; O 0.959 0.172 1.529; H 1.008 -0.392 2.299; O -0.886 -1.570 -0.143; H -0.718 -2.315 -0.720"}}, {"species": "Ti(NMe2)(OH)2", "name": "(dimethylamido)dihydroxotitanium", "formula": "C2H8NO2Ti", "spin": "doublet", "⟨S²⟩_in_ωB97M-V": 0.753, "starts_relaxed": {"by the learned potential": 32, "by DFT, until clearly higher": 1}, "in_PBE0-D3(BJ)": {"bonds_to_the_centre": [{"ligand": "NMe2", "count": 1, "distances_Å": {"Ti–N": 1.892}, "bond_order": 1.02, "relaxed_force_constant_N_per_m": 321, "ligand's_intrinsic_charge_e": -0.32}, {"ligand": "OH", "count": 2, "distances_Å": {"Ti–O": 1.809}, "bond_order": 0.95, "relaxed_force_constant_N_per_m": 324, "ligand's_intrinsic_charge_e": -0.46}], "angles_degrees": {"N–Ti–O": [116], "O–Ti–O": [129]}, "centre's_charge_e": {"intrinsic": 1.24, "Bader": 1.86}, "centre's_intrinsic_spin_population": 1.09, "dipole_moment_D": 0.86, "highest_filled_level_eV": -5.12, "orbital_gap_eV": 4.27, "zero_point_energy_kJ_per_mol": 280.3, "entropy_at_298_K_J_per_mol_K": 405, "strongest_harmonic_infrared_bands_[cm⁻¹,km/mol]": [[267, 160], [713, 200], [774, 236], [2980, 203], [4007, 393]], "atoms_Å": "Ti 0.000 0.000 0.000; C -0.393 0.002 2.921; N -0.690 -0.615 1.652; C -1.569 -1.751 1.780; H -1.308 0.359 3.415; H 0.274 0.855 2.790; H 0.093 -0.707 3.606; H -1.128 -2.527 2.420; H -1.772 -2.194 0.804; H -2.531 -1.463 2.229; O -0.514 -0.940 -1.458; H -0.524 -1.128 -2.391; O 1.087 1.444 0.095; H 1.649 2.113 -0.281"}}, {"species": "OH", "name": "hydroxyl radical", "formula": "HO", "smiles": "[OH]", "spin": "doublet", "⟨S²⟩_in_ωB97M-V": 0.753}], "run_times": ["search over shapes, conformers and spins, with the learned potential OrbMol-v2, 3 runs (2 to 16 atoms): 14 to 112 s each on 4 vCPUs (AMD EPYC, Intel Xeon).", "PBE0-D3(BJ) relaxations and vibrations, in the DFT code, 2 runs (14 to 16 atoms): 159 to 332 s each on 8 vCPUs (AMD EPYC).", "single points in four functionals, with PBE0's charges and bond orders, in the DFT code, 2 runs (14 to 16 atoms): 126 to 256 s each on 8 vCPUs (AMD EPYC, Intel Xeon).", "PBE0-D3(BJ) relaxations and vibrations, in the DFT code (2 atoms): 5 s on 4 vCPUs (AMD EPYC).", "single points in four functionals, with PBE0's charges and bond orders, in the DFT code (2 atoms): 8 s on 4 vCPUs (AMD EPYC).", "CCSD(T) in a triple-zeta basis, and MP2 in a quadruple-zeta one, in the DFT code, 2 runs (14 to 16 atoms): 294 to 725 s each on 16 vCPUs (Intel Xeon).", "CCSD(T) in a triple-zeta basis, and MP2 in a quadruple-zeta one, in the DFT code (2 atoms): 3 s on 4 vCPUs (AMD EPYC).", "PBE0-D3(BJ) single points of the two unrelaxed fragments, in the DFT code (14 atoms): 28 s on 4 vCPUs (AMD EPYC)."]}